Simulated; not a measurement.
{"formula": "Mg2SiS4", "space_group": "Pnma", "property": "point defect", "of": {"defect": "Sm on Mg's site", "site": ["Mg", "4c", 0.2312, 0.25, 0.4927]}, "method": {"name": "HSE06 supercell at one k-point, with the atoms held where r²SCAN left them after a search in PBEsol, and corrected for its size, with the 4f electrons of Sm held in the core, as many as Sm³⁺ has", "program": "VASP 6.6.1, with our DFT code for the band gap and the permittivities, and pydefect 0.10.1 for the correction", "known_error": "This sort of defect wasn't checked systematically, but donors' levels deeper than 0.1 eV were 0.3 eV from measured ones on average, and anion vacancies' 0.5 eV; any level at which the 4f shell of Sm gains or loses an electron is missing, and so is any charge that needs one."}, "notes": ["VASP then ran HSE06 on six of the defect's structures and on the perfect cell, with the atoms held. Those are the states that were stable in r²SCAN or might become so, and the hybrid hasn't tested any other charge. The valence-band top is the perfect cell's highest level, moved by r²SCAN's step from its k-point to the true top, and the gap of 4.0 eV is HSE06's by our DFT code.", "The 4f electrons of Sm are held in the core, so any band edge, level or trapping that they would bring is left out.", "This Sm has its usual valence at a charge of +1, so at −1 the last electrons may be trapped on the host's atoms beside it. Only the nearest neighbours are listed, so longer bonds may be left out.", "The remaining notes are on the crystal's structure and ground state.", "The gap in r²SCAN is typically 20 to 30% too narrow, by our tests."], "caution": "Some of these results are doubtful; see the notes after them.", "values": {"host_band_gap_eV": 4.03, "stable_charges": [1, -1], "further_charges_may_be_stable": true, "transition_levels": [{"charges": "+1/-1", "above_valence_band_eV": 3.3, "below_conduction_band_eV": 0.73}]}, "structure": {"cell": {"a": 12.722, "b": 7.434, "c": 5.926}, "sites": [["Mg", "4a", 0, 0, 0], ["Mg", "4c", 0.2312, 0.25, 0.4927], ["Si", "4c", 0.4105, 0.25, 0.9059], ["S", "4c", 0.065, 0.25, 0.739], ["S", "4c", 0.4078, 0.25, 0.2611], ["S", "8d", 0.1661, 0.5242, 0.2533]], "relaxed_in": "r²SCAN", "starting_structure": "a calculated one from the Materials Project"}, "ground_state": {"method": "r²SCAN", "program": "our DFT code", "energy_above_hull_meV_per_atom": 0, "magnetic_order": "none"}, "notes_on_the_results": {"notes": ["Charges from +1 to −3 were calculated, in a supercell of 56 atoms whose images lie 9.5 Å apart. There, at one mean-value k-point, away from Γ, VASP relaxed 20 defect structures with PBEsol, and then, with r²SCAN, the best at each charge that the defect held. A relaxation stops, often at its first step in the second functional, once it is predicted to gain under 4 meV more in the first or 8 meV in the second, and that gain is counted. One that runs out of steps may have up to 50 meV left. The size correction (after Kumagai and Oba) uses a static permittivity of 8.5 to 9.5 by axis. Of two sites it is on the one that is lowest at a charge of +1, by 0.17 eV in PBEsol. Its other charges were started only there, and on another site its levels may differ.", "As the Fermi level rises through the gap, the defect's charge goes from +1 to −1. (+1/−1) lies 3.30 eV above the valence-band top and 0.73 eV below the conduction-band bottom. It takes more than one electron at once, but there the charge 0 lies 0.07 eV higher, so near that a negative U isn't shown.", "Counting from the valence-band top, the study from r²SCAN's energies, in the same gap, has (+1/0) at 3.11 eV; (0/−1) unsettled at 3.57 eV. That study's energy at a charge of 0 isn't plain r²SCAN's, whose self-interaction tends to spread a carrier. The trapped electron's energy is taken from its orbital, as calculated in the same structure without that carrier.", "At a charge of +1, it has 6 S at 2.73 to 2.80 Å, where Mg had 6 S at 2.57 to 2.63 Å. At a charge of −1, it has 5 S at 2.53 to 2.91 Å, where Mg had 6 S at 2.57 to 2.63 Å (of which 1 S is now 3.24 Å away), and lies 0.6 Å off the site, and one S atom has moved 1.4 Å off its site.", "With self-interaction taken out, the study in r²SCAN traps an electron 0.92 eV from the conduction-band bottom, at a charge of 0. Methods can differ by half an eV or more on such a carrier, even on one structure.", "HSE06 often makes so wide a gap too narrow, by a few tenths of an eV or, in the widest, by over 2 eV, so levels may lie further from one edge or both than is given, and one just inside the true gap may be missed."]}, "run_times": {"this_property": ["Our DFT code, r²SCAN single point (28 atoms, 16 k-points): 14 s on 4 vCPUs (AMD EPYC).", "Our DFT code, HSE06 single point (28 atoms, 18 k-points): 57 s on 32 vCPUs (AMD EPYC).", "Our DFT code, r²SCAN single point with band energies (28 atoms, 40 k-points, bands at 4 k-points): 11 s on 16 vCPUs (AMD EPYC).", "Our DFT code, r²SCAN DFPT Γ-point phonons, permittivity and Born charges with their ground state (28 atoms, 16 k-points, further k-points of its own for the field's response): 87 s on 16 vCPUs (AMD EPYC).", "pydefect, finite-size charge corrections, 31 runs: 2 to 3 s each on 4 vCPUs, summing to 74 s.", "Its runs, timed or not, include those on the perfect crystal, and the semilocal search for the defect's structures."]}}